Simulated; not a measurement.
{"formula": "BAs", "space_group": "F-43m", "property": "relaxed structure and ground state", "method": {"name": "PBE0", "program": "dft", "in_general": "The crystal is relaxed with density functional theory in a plane-wave PAW code, using PBE0, a hybrid functional with a quarter of exact exchange, with spin. DFT starts from a learned potential's guess (PET-MAD or PET-OMat) where that lies near the starting structure, and from the starting structure too where the guess goes far. A few collinear magnetic orders are tried wherever a moment survives, and the relaxation keeps the starting symmetry unless such an order lowers it. All this is at 0 K, for perfectly ordered crystals, without zero-point energy, spin–orbit coupling, a Hubbard U or long-range dispersion forces. Here r²SCAN relaxes each crystal first and searches its magnetic orders. PBE0 then relaxes it again on a coarser k-mesh, and its energy is corrected to the usual mesh by the change that r²SCAN shows between the two. In HSE06, where we tested it, that leaves an error of about 2 meV per atom in an insulator, and up to 20 in a metal. Where both functionals give a crystal no moments and a gap of over 0.15 eV, and r²SCAN shows that the coarser mesh displaces its structure, that is corrected in the same way."}, "values": {"volume_Å3_per_atom": 13.57, "density_g_per_cm3": 5.24, "formation_energy_eV_per_atom": -0.11, "band_gap_eV": 2.49, "least_direct_gap_eV": 4.78, "magnetic_order": "none"}, "structure": {"cell": {"a": 4.771}, "sites": [["B", "4a", 0, 0, 0], ["As", "4c", 0.25, 0.25, 0.25]], "relaxed_in": "PBE0", "starting_structure": "a measured one from the Crystallography Open Database", "before_relaxation": {"space_group": "F-43m", "cell": {"a": 4.777}, "sites": [["B", "4a", 0, 0, 0], ["As", "4c", 0.25, 0.25, 0.25]]}}, "measured": ["Measured at an unlisted temperature: a = 4.777 Å (Wyckoff, Crystal Structures, volume 1, 1963; COD 9008833). The relaxed volume is 0.4% smaller."], "notes_on_the_results": {"notes": ["Relaxed BAs: space group F-43m, 2 atoms in the primitive cell, 13.57 Å³ per atom, 5.24 g/cm³", "Neighbours: B has 4 As at 2.07 Å. As has 4 B at 2.07 Å.", "Formation energy: −0.110 eV per atom, from α-rhombohedral B (space group R-3m) and grey As (space group R-3m).", "Magnetism: no moments.", "r²SCAN had relaxed the crystal to 13.69 Å³ per atom.", "Band gap (PBE0): 2.49 eV, indirect, from Γ to a point near k = (0.78, 0, 0). The least direct gap is 4.78 eV, at Γ. On this structure r²SCAN's gap is 1.37 eV, and its least direct gap is 3.45 eV. Here k is in the reciprocal axes of the conventional cell."]}, "run_times": {"this_calculation": ["r²SCAN single point, 4 runs (2 atoms): from 1 s (11×11×11 k-mesh) to 4 s (12×12×12 k-mesh) on 4 vCPUs (Intel Xeon), summing to 8 s.", "r²SCAN relaxation (2 atoms, 7×7×7 k-mesh, 3 steps): 2 s on 4 vCPUs (Intel Xeon).", "PBE0 relaxation (2 atoms, 6×6×6 k-mesh, 4 steps): 9 s on 16 vCPUs (Intel Xeon).", "r²SCAN single point with band energies, 2 runs (2 atoms, 7×7×7 k-mesh): 1 s (bands at 73 k-points) and 1 s (bands at 8 k-points) on 4 vCPUs (Intel Xeon).", "PBE0 single point with band energies (2 atoms, 8×8×8 k-mesh, bands at 2 k-points): 6 s on 16 vCPUs (Intel Xeon).", "Together these used 4.8 vCPU-minutes."]}}